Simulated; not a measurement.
{"formula": "Sr7Hf(BO3)6", "space_group": "R-3", "property": "effective masses", "method": {"name": "r²SCAN without spin–orbit coupling or phonons, as the bare bands' conductivity masses, averaged over each edge's carriers at 300 K", "program": "The DFT code and BoltzTraP2 26.3.1"}, "notes": ["A carrier's mass is the harmonic mean over directions.", "The distance to the next band is the least at one k-point, among the states within 0.1 eV of the edge.", "Coordinates of k are in the reciprocal axes of the conventional cell.", "The remaining notes are on the crystal's structure and ground state.", "The gap in r²SCAN is typically 20 to 30% too narrow, by our tests."], "caution": "Some of these results are doubtful; see the notes after them.", "values": {"electron_mass_mₑ": 0.72, "electron_masses_by_direction_mₑ": {"in the ab plane": 0.68, "along c": 0.84}, "electron_density_of_states_mass_mₑ": 0.69, "effective_density_of_conduction_states_at_300_K_per_cm3": 1.4e+19, "conduction_bottom_at": "Γ", "distance_to_the_next_conduction_band_eV": 0.33, "hole_mass_mₑ": 8.2, "hole_masses_by_direction_mₑ": {"in the ab plane": 11, "along c": 5.5}, "hole_density_of_states_mass_mₑ": 15, "effective_density_of_valence_states_at_300_K_per_cm3": 1.5e+21, "valence_top_at": "near k = (0, 0.56, 0.17)", "distance_to_the_next_valence_band_eV": 0.0}, "structure": {"cell": {"a": 12.497, "c": 9.411}, "sites": [["Sr", "3a", 0, 0, 0], ["Sr", "18f", 0.0406, 0.4629, 0.3161], ["Hf", "3b", 0, 0, 0.5], ["B", "18f", 0.0554, 0.1989, 0.2429], ["O", "18f", 0.0066, 0.7428, 0.7992], ["O", "18f", 0.04, 0.1561, 0.3844], ["O", "18f", 0.0475, 0.8668, 0.158]], "relaxed_in": "r²SCAN", "starting_structure": "a calculated one from the Materials Cloud three-dimensional crystals database, as copied in the data set Massive Atomic Diversity"}, "ground_state": {"method": "r²SCAN", "program": "dft", "energy_above_hull_meV_per_atom": 0, "magnetic_order": "none"}, "notes_on_the_results": {"on_the_method": {"known_error": "We have no test on bands as narrow as its holes', whose masses depend strongly on the functional, and whose real carriers often hop as small polarons, while in our tests the electrons' masses of 12 semiconductors were 8% off HSE06's."}}, "run_times": {"this_property": ["r²SCAN single point with band energies, 5 runs (32 atoms, 3×3×3 k-mesh): from 8 s (bands at 30 k-points) to 95 s (bands at 320 k-points) on 16 vCPUs, summing to 3.4 min.", "r²SCAN single point with band energies (32 atoms, 3×3×3 k-mesh, bands at 1 k-point): 12 s on 4 vCPUs (AMD EPYC).", "BoltzTraP2, band interpolation and Boltzmann transport (32 atoms, 9 bands, 351 irreducible k-points): 7 s on 4 vCPUs (AMD EPYC).", "Together these used 56 vCPU-minutes."]}}